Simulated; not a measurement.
{"formula": "C18H12BrNO3", "space_group": "P1", "property": "effective masses", "method": {"name": "r²SCAN+rVV10 without spin–orbit coupling or phonons, as the bare bands' conductivity masses, averaged over each edge's carriers at 300 K", "program": "The DFT code and BoltzTraP2 26.3.1"}, "notes": ["A carrier's mass is the harmonic mean over directions.", "The distance to the next band is the least at one k-point, among the states within 0.1 eV of the edge.", "A density-of-states mass gives the effective density of states at 300 K, and can lie under the conductivity mass where a band isn't parabolic.", "Values are capped at 50 mₑ. A heavier mass is only rough, and the interpolation's noise can make it far too light.", "Coordinates of k are in the reciprocal axes of the conventional cell.", "The remaining notes are on the crystal's structure and ground state.", "In a crystal of molecules, the gap in r²SCAN+rVV10 was typically 35 to 45% narrower than by G₀W₀ in our tests."], "caution": "The crystal's structure or ground state is in some doubt; see the notes after the results.", "structure": {"cell": {"a": 9.63, "b": 9.769, "c": 10.229, "alpha": 110.2, "beta": 98.4, "gamma": 116.11}, "sites": [["C", "1a", 0, 0, 0], ["C", "1a", 0.005, 0.7435, 0.8725], ["C", "1a", 0.081, 0.9234, 0.9394], ["C", "1a", 0.2443, 0.7546, 0.6206], ["C", "1a", 0.2686, 0.7049, 0.4833], ["C", "1a", 0.2745, 0.0841, 0.4517], ["C", "1a", 0.2799, 0.1783, 0.3748], ["C", "1a", 0.3577, 0.4262, 0.9324], ["C", "1a", 0.3388, 0.1667, 0.6066], ["C", "1a", 0.3467, 0.3542, 0.4532], ["C", "1a", 0.3733, 0.8915, 0.7478], ["C", "1a", 0.4104, 0.4367, 0.6082], ["C", "1a", 0.409, 0.3438, 0.6859], ["C", "1a", 0.4213, 0.792, 0.4745], ["C", "1a", 0.484, 0.4298, 0.8548], ["C", "1a", 0.5245, 0.699, 0.9917], ["C", "1a", 0.5319, -0.0136, 0.743], ["C", "1a", 0.5559, 0.9338, 0.6034], ["C", "1a", 0.6011, 0.6206, 0.9251], ["C", "1a", 0.6006, 0.8779, 0.0637], ["C", "1a", 0.6649, 0.1311, 0.8726], ["C", "1a", 0.7159, 0.0269, 0.6028], ["C", "1a", 0.7563, 0.9763, 0.0651], ["C", "1a", 0.7606, 0.7165, 0.9254], ["C", "1a", 0.7739, 0.7456, 0.5132], ["C", "1a", 0.7853, -0.0026, 0.4806], ["C", "1a", 0.7807, 0.5977, 0.4619], ["C", "1a", 0.7965, 0.8384, 0.4328], ["C", "1a", 0.8199, 0.2177, 0.8673], ["C", "1a", 0.8113, 0.5424, 0.3308], ["C", "1a", 0.8287, 0.7834, 0.3022], ["C", "1a", 0.8387, 0.8996, 0.9966], ["C", "1a", 0.8424, 0.1617, 0.7312], ["C", "1a", 0.8358, 0.6362, 0.2512], ["C", "1a", 0.8467, 0.6413, 0.8635], ["C", "1a", 0.9578, 0.1658, 0.5584], ["H", "1a", 0.0589, 0.1563, 0.5303], ["H", "1a", 0.0599, 0.1388, 0.0542], ["H", "1a", 0.0718, 0.685, 0.8289], ["H", "1a", 0.1222, 0.6841, 0.6239], ["H", "1a", 0.2054, 1.0032, 0.9456], ["H", "1a", 0.1649, 0.596, 0.3847], ["H", "1a", 0.2299, 0.3217, 0.8684], ["H", "1a", 0.2208, -0.0534, 0.3919], ["H", "1a", 0.2316, 0.1147, 0.2542], ["H", "1a", 0.3351, 0.0931, 0.6661], ["H", "1a", 0.356, 0.9303, 0.8539], ["H", "1a", 0.3517, 0.4281, 0.3938], ["H", "1a", 0.4402, 0.7528, 0.3692], ["H", "1a", 0.4637, 0.5743, 0.6681], ["H", "1a", 0.5393, 0.3636, 0.8856], ["H", "1a", 0.6426, 0.1718, 0.9761], ["H", "1a", 0.7174, -0.0079, 0.3817], ["H", "1a", 0.7492, 0.7869, 0.6154], ["H", "1a", 0.7618, 0.5257, 0.5245], ["H", "1a", 0.7876, 0.5026, 0.8103], ["H", "1a", 0.82, 0.115, 0.1226], ["H", "1a", 0.8166, 0.4272, 0.2917], ["H", "1a", 0.8482, 0.8566, 0.2403], ["H", "1a", 0.8605, 0.595, 0.1491], ["O", "1a", 0.4158, 0.2783, 0.0496], ["O", "1a", 0.3691, 0.5844, 0.98], ["O", "1a", 0.416, 0.5024, 0.191], ["O", "1a", 0.9234, 0.4003, 0.5919], ["O", "1a", 0.9581, 0.2765, 0.3889], ["O", "1a", 0.9921, 0.233, 0.7121], ["N", "1a", 0.4031, 0.4028, 0.0724], ["N", "1a", 0.9472, 0.295, 0.5103], ["Br", "1a", 0.4922, -0.0201, 0.1599], ["Br", "1a", 1.0044, 0.4054, 0.0373]], "relaxed_in": "r²SCAN+rVV10", "starting_structure": "a measured one from the Crystallography Open Database"}, "values": {"electron_mass_mₑ": "over 50", "electron_masses_by_direction_mₑ": {"at 24° from the normal to the ac plane": "over 50", "at 15° from a": "over 50", "at 9° from [01−1]": "over 50"}, "electron_density_of_states_mass_mₑ": 19, "effective_density_of_conduction_states_at_300_K_per_cm3": 2e+21, "conduction_bottom_at": "Γ", "distance_to_the_next_conduction_band_eV": 0.04, "hole_mass_mₑ": 20, "hole_masses_by_direction_mₑ": {"at 11° from [01−1]": 12, "at 15° from [011]": 20, "at 7° from the normal to the bc plane": "over 50"}, "hole_density_of_states_mass_mₑ": 8.5, "effective_density_of_valence_states_at_300_K_per_cm3": 6.2e+20, "valence_top_at": "zone-boundary point k = (0.5, 0, 0)", "distance_to_the_next_valence_band_eV": 0.13}, "ground_state": {"method": "r²SCAN+rVV10", "program": "dft", "energy_above_hull_meV_per_atom": 352, "magnetic_order": "none"}, "notes_on_the_results": {"notes": ["The conduction band comes within 0.02 eV of its bottom at the zone-boundary point k = (0.5, 0, 0) too.", "Electrons, whose edge lies at Γ: 140 mₑ at 24° from the normal to the ac plane, 390 at 15° from a and 440 at 9° from [01−1], with a harmonic mean of 250. Their band comes within 0.02 eV of that edge at the zone-boundary point k = (0.5, 0, 0), where the gap counts as direct. Their density-of-states mass, with all bands and valleys, is 18.5 mₑ. At the edge's own wavevector, the next band lies 0.06 eV higher. Among the states within 0.1 eV of the edge, that vertical distance falls to about 0.04 eV.", "Holes, whose edge lies at the zone-boundary point k = (0.5, 0, 0): 12.2 mₑ at 11° from [01−1], 19.5 at 15° from [011] and 71 at 7° from the normal to the bc plane, with a harmonic mean of 20.4. Their density-of-states mass, with all bands and valleys, is 8.49 mₑ. At the edge's own wavevector, the next band lies 0.26 eV lower. Among the states within 0.1 eV of the edge, that vertical distance falls to about 0.13 eV.", "The remaining notes are on the crystal's structure and ground state.", "The crystal's relaxation moved far from the starting structure.", "Its volume ends 7% smaller than in the measured structure from which it began. The calculation leaves out thermal and zero-point expansion."], "on_the_method": {"known_error": "We have no test on crystals of molecules or on bands as narrow as its electrons' and holes', whose masses depend strongly on the functional, and whose real carriers often hop as small polarons."}}, "run_times": {"this_property": ["r²SCAN+rVV10 single point with band energies, 4 runs (70 atoms, 3×3×3 k-mesh): from 78 s (bands at 42 k-points) to 3.7 min (bands at 320 k-points) on 16 vCPUs, summing to 10 min.", "BoltzTraP2, band interpolation and Boltzmann transport (70 atoms, 4 bands, 70 irreducible k-points): 3 s on 4 vCPUs (AMD EPYC).", "Together these used 2.7 vCPU-hours."]}}